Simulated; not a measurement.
{"formula": "MnAu12In3", "space_group": "P4/mmm", "property": "relaxed structure and formation energy", "method": {"name": "r²SCAN", "program": "dft", "known_error": "On magnetic metals in our tests, it missed measured formation enthalpies by 0.08 eV per atom and volumes by 2% on average. Its competing phases and elements may have used any of our builds. Put on one zero, their energies agreed within 0.13 meV per atom in nine of ten, but about one magnetic run in fifty ended in another state."}, "notes": ["A learned potential took the relaxation's first steps, and DFT finished it. No distortion of lower symmetry was looked for, except any that an order of spins or orbitals brings, so the crystal may be unstable against one.", "The values with spin–orbit coupling rest on a further run, with no atom moved and the spins started along c. All the others leave it out.", "The hull is built from a list of measured and predicted phases of these elements, in the same method. Most of those were relaxed by a learned potential and then loosely by DFT, which in a few left the potential's cell as it was.", "In our tests the cohesive energies of 22 transition metals missed by 0.4 eV per atom on average, and a compound carries its elements' errors in proportion.", "The states at the Fermi level are averaged over about 0.1 eV.", "A label such as Au1 counts that element's sites, in the structure's order.", "The formation energy is relative to antiferromagnetic δ-Mn (lower in r²SCAN than its usual form), fcc Au and tetragonal In.", "Our list of phases has no other structure of this formula, so none was compared.", "r²SCAN can give a metal moments that are too large, or that the real one lacks, and can choose the wrong order."], "values": {"formation_energy_eV_per_atom": -0.135, "energy_above_hull_meV_per_atom": 33, "cohesive_energy_eV_per_atom": 3.35, "band_gap_eV": 0.0, "states_at_fermi_level_per_eV_per_atom": 0.31, "unenhanced_sommerfeld_coefficient_mJ_per_K2_per_mol_of_atoms": 0.73, "density_g_per_cm3": 15.86, "volume_Å3_per_atom": 18.08, "magnetic_order": "antiferromagnetic", "kind_of_order_is_decided_in_this_method": true, "net_moment_μB_per_formula_unit": 0.0, "formation_energy_with_spin_orbit_eV_per_atom": -0.136, "band_gap_with_spin_orbit_eV": 0.0, "states_at_fermi_level_with_spin_orbit_per_eV_per_atom": 0.31, "dimensions_of_bonding": 3, "is_polar": false, "nearest_neighbours_Å": {"Au–Au": 2.87, "Mn–Au": 2.87, "Au–In": 2.94}, "neighbours": {"Mn": "12 Au (8 at 2.87 and 4 at 2.94 Å) [cuboctahedron]", "Au1": "8 Au at 2.87 Å and 4 Mn at 2.94 Å [cuboctahedron]", "Au2 and Au3": "4 In at 2.94 Å and 8 Au at 2.98 Å [cuboctahedron]", "Au4": "2 Mn at 2.87 Å, 8 Au (2 at 2.87, 4 at 2.94 and 2 at 2.98 Å) and 2 In at 2.98 Å [cuboctahedron]", "Au5": "8 Au (4 at 2.94 and 4 at 2.98 Å) and 4 In at 2.98 Å [cuboctahedron]", "In1 and In2": "12 Au at 2.94 to 2.98 Å [cuboctahedron]"}, "lowest_mixture_of_other_formulas": [{"formula": "Au10In3", "space_group": "P6_3/m", "share_of_atoms": 0.58, "formation_energy_eV_per_atom": -0.131, "structure_is_from": "the Materials Project"}, {"formula": "MnAu4", "space_group": "I4/m", "share_of_atoms": 0.312, "formation_energy_eV_per_atom": -0.199, "structure_is_from": "the Materials Project"}, {"formula": "AuIn", "space_group": "Cmcm", "share_of_atoms": 0.107, "formation_energy_eV_per_atom": -0.28, "structure_is_from": "our own calculations"}], "energy_above_that_mixture_meV_per_atom": 33}, "structure": {"cell": {"a": 4.155, "c": 16.758}, "sites": [["Mn", "1a", 0, 0, 0], ["Au", "1c", 0.5, 0.5, 0], ["Au", "1d", 0.5, 0.5, 0.5], ["Au", "2h", 0.5, 0.5, 0.2457], ["Au", "4i", 0, 0.5, 0.118], ["Au", "4i", 0, 0.5, 0.3729], ["In", "1b", 0, 0, 0.5], ["In", "2g", 0, 0, 0.2455]], "relaxed_in": "r²SCAN", "before_relaxation": {"source": "a calculated one from the Alexandria database", "space_group": "P4/mmm", "cell": {"a": 4.209, "c": 16.806}, "sites": [["Mn", "1a", 0, 0, 0], ["Au", "1c", 0.5, 0.5, 0], ["Au", "1d", 0.5, 0.5, 0.5], ["Au", "2h", 0.5, 0.5, 0.2461], ["Au", "4i", 0, 0.5, 0.1177], ["Au", "4i", 0, 0.5, 0.3728], ["In", "1b", 0, 0, 0.5], ["In", "2g", 0, 0, 0.2453]]}}, "run_times": {"relaxation_and_ground_state": ["The learned potential PET-OMat, first guess at the structure, which DFT may not use (16 atoms): 9 s on 4 vCPUs (Intel Xeon).", "r²SCAN single point (16 atoms, 32 k-points, spin-polarised): 27 s on 4 vCPUs (Intel Xeon).", "r²SCAN single point, 11 runs (spin-polarised): from 18 s (16 atoms, 196 k-points, light settings) to 3.7 min (32 atoms, 392 k-points) on 16 vCPUs (Intel Xeon), summing to 10 min.", "r²SCAN relaxation, 2 runs (16 atoms, spin-polarised): 14 s (243 k-points, 5 steps) and 54 s (768 k-points, 4 steps) on 16 vCPUs.", "r²SCAN single point with band energies (32 atoms, 392 k-points, bands at 98 k-points, spin-polarised): 2.7 min on 16 vCPUs (Intel Xeon).", "r²SCAN single point with density of states (32 atoms, 49 k-points, 392-point k-mesh for the density of states, spin-polarised): 2.0 min on 16 vCPUs (Intel Xeon).", "r²SCAN+SOC single point with density of states (32 atoms, 49 k-points, 392-point k-mesh for the density of states): 5.2 min on 16 vCPUs (Intel Xeon).", "Together these used 5.7 vCPU-hours."]}}